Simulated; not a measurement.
{"formula": "LiTlSrBr4", "space_group": "P2_1/m", "property": "refractive index and optical absorption", "method": {"name": "r²SCAN+rVV10 by independent particles, moved to HSE06's gap, without excitons, local fields, phonons or spin–orbit coupling", "program": "dft", "known_error": "In our tests on 54 crystals with direct gaps over 1.2 eV, it missed the refractive index measured below the gap by 3% on average, while Abbe numbers were about a quarter too high, and absorption near the edge was often only half the measured."}, "notes": ["If p, d or f levels of Tl form a band edge, spin–orbit coupling mixes them, which can brighten a weak or forbidden transition, though not one that parity forbids.", "The onsets share the error of HSE06's gap. In our tests on ten halides of Tl or Pb, HSE06 without spin–orbit coupling missed the measured gap by 0.3 eV on average, either way.", "In our tests on five halides of Tl or Pb, HSE06's gap with the coupling was 0.4 to 1.0 eV narrower than the measured one.", "Coordinates of k are in the reciprocal axes of the conventional cell.", "The remaining notes are on the crystal's structure and ground state.", "Without spin–orbit coupling, the gap in r²SCAN+rVV10 of a halide of Tl or Pb is typically about 10% too narrow.", "With spin–orbit coupling a gap in r²SCAN+rVV10 is usually too narrow, so it needn't be nearer the real one than the gap without."], "caution": "Some of these results are doubtful; see the notes after them.", "structure": {"cell": {"a": 7.087, "b": 7.166, "c": 8.918, "beta": 108.9}, "sites": [["Li", "2e", 0.2226, 0.25, 0.3033], ["Tl", "2e", 0.7454, 0.25, 0.9395], ["Sr", "2e", 0.7703, 0.25, 0.4429], ["Br", "2e", 0.4249, 0.25, 0.1281], ["Br", "2e", 0.4328, 0.25, 0.5858], ["Br", "4f", 0.0158, 0.0066, 0.7296]], "relaxed_in": "r²SCAN+rVV10", "starting_structure": "a calculated one from the Alexandria database"}, "values": {"refractive_index_at_long_wavelengths": 1.9, "electronic_permittivity": 3.62, "refractive_index_at_589_nm": 1.95, "refractive_index_at_589_nm_by_polarisation": {"along b": 1.92, "nearly perpendicular to the bc plane": 1.94, "at 5° from c": 1.99}, "birefringence_at_long_wavelengths": 0.064, "birefringence_at_589_nm": 0.069, "abbe_number": 26, "onset_of_direct_absorption_at_1_per_μm_eV": 5.2, "onset_above_band_gap_eV": 0.29, "onset_of_direct_absorption_at_10_per_μm_eV": 5.31, "direct_absorption_at_589_nm_per_μm": 0, "efficiency_of_an_ideal_solar_cell_0.5_μm_thick_by_direct_absorption_percent": 0.0}, "ground_state": {"method": "r²SCAN+rVV10", "program": "dft", "energy_above_hull_meV_per_atom": 48, "magnetic_order": "none"}, "notes_on_the_results": {"notes": ["Every transition is moved up by 0.49 eV, which makes the least direct gap 5.18 eV, as in HSE06. The band gap in HSE06 is 4.91 eV, and without phonons nothing is absorbed between the two.", "The transition across r²SCAN+rVV10's least direct gap, at a point near k = (0.5, 0.37, 0), is weak: its Kane energy 2|p|²/m is 0.14 eV, as a mean over polarisations. The first transition at that point whose mean Kane energy is 1 eV or more lies 0.45 eV higher.", "The polarisations' onsets lie close together: their spread, from where one reaches 1 per μm to where all do, is 0.02 eV.", "Up to 12 eV, the mean ε₂, smoothed by 0.1 eV, has peaks of 6.7 at 6.2 eV and 4.2 at 9.2 eV.", "Spin–orbit coupling, which is left out, narrows the least direct gap by 0.40 eV, and may move the onsets by as much."]}, "run_times": {"this_property": ["HSE06 single point with band energies (14 atoms, 18 k-points, bands at 9 k-points): 49 s on 16 vCPUs (Intel Xeon).", "r²SCAN+rVV10 single point with independent-particle optics (14 atoms, 40 k-points, 139 bands, k·p interpolation between the k-points): 1.8 min on 4 vCPUs (Intel Xeon).", "r²SCAN+rVV10 single point with independent-particle optics (14 atoms, 40 k-points, 1 k-point for the optics, 51 empty bands): 44 s on 4 vCPUs (Intel Xeon).", "Together these used 23 vCPU-minutes."]}}